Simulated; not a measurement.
{"formula": "NbCo6Al5", "space_group": "Cmmm", "property": "electric field gradients and quadrupole couplings", "method": {"name": "r²SCAN", "program": "dft", "known_error": "In our tests on 74 crystals, none a known magnet or with a U, 83 quadrupole couplings lay typically 10% from the measured ones, but small ones can be far off, and in four salts with nearly degenerate d orbitals Fe's Mössbauer splittings were mostly 1.6 to 3 times too large."}, "notes": ["The gradients are for atoms at rest. Vzz is the tensor's principal value of largest size. A coupling is the size of eQVzz/h, for the isotope's tabulated quadrupole moment Q (Stone, IAEA, INDC(NDS)-0833, 2021). A site's number counts its element's sites in the structure's order.", "The gradients are those of the magnetic state, whose order, uneven filling of the orbitals or slight distortion can give a site a gradient or an asymmetry that the structure's symmetry forbids. Where it makes a site's atoms differ, the largest is given. An NQR line leaves out the hyperfine field of that order, which would split it.", "The remaining notes are on the crystal's structure and ground state.", "r²SCAN puts the magnetic metals Cr, Fe and Co too low in energy beside many of their compounds, so one that has been made can seem unstable, most of all where that element is among its competing phases.", "r²SCAN can give a metal moments that are too large, or that the real one lacks, and can choose the wrong order."], "caution": "Some of these results are doubtful; see the notes after them.", "structure": {"cell": {"a": 4.118, "b": 12.365, "c": 5.672}, "sites": [["Nb", "2a", 0, 0, 0], ["Co", "4l", 0, 0.5, 0.2537], ["Co", "8n", 0, 0.1671, 0.2528], ["Al", "2d", 0, 0, 0.5], ["Al", "4i", 0, 0.3303, 0], ["Al", "4j", 0, 0.3333, 0.5]], "relaxed_in": "r²SCAN", "starting_structure": "a calculated one from the Alexandria database"}, "values": {"sites": {"Nb": {"Vzz_1e21_V_per_m2": 0.84, "asymmetry": 0.57, "isotope": "93Nb", "quadrupole_coupling_size_MHz": 6.47, "highest_NQR_line_MHz": 1.05}, "Co1": {"Vzz_1e21_V_per_m2": 2.15, "asymmetry": 0.05, "isotope": "59Co", "quadrupole_coupling_size_MHz": 21.8, "highest_NQR_line_MHz": 4.68}, "Co2": {"Vzz_1e21_V_per_m2": 1.9, "asymmetry": 0.24, "isotope": "59Co", "quadrupole_coupling_size_MHz": 19.2, "highest_NQR_line_MHz": 4.1}, "Al1": {"Vzz_1e21_V_per_m2": -1.48, "asymmetry": 0.02, "Vzz_axis": "along c", "isotope": "27Al", "quadrupole_coupling_size_MHz": 5.26, "highest_NQR_line_MHz": 1.58}, "Al2": {"Vzz_1e21_V_per_m2": 0.66, "asymmetry": 0.19, "Vzz_axis": "along c", "isotope": "27Al", "quadrupole_coupling_size_MHz": 2.32, "highest_NQR_line_MHz": 0.692}, "Al3": {"Vzz_1e21_V_per_m2": 0.15, "asymmetry": 0.01, "Vzz_axis": "along c", "isotope": "27Al", "quadrupole_coupling_size_MHz": 0.519, "highest_NQR_line_MHz": 0.156}}}, "ground_state": {"method": "r²SCAN", "program": "dft", "energy_above_hull_meV_per_atom": 39, "magnetic_order": "antiferromagnetic"}, "notes_on_the_results": {"notes": ["By Löwdin's projections, Al1's p orbital along the axis of Vzz holds 0.94 electrons, and the two across it 0.80 each on average; Al2's p orbital along the axis of Vzz holds 0.78 electrons, and the two across it 0.85 each on average; Al3's p orbital along the axis of Vzz holds 0.80 electrons, and the two across it 0.82 each on average. These counts move charge from anions to cations, so they compare only between sites with like neighbours, and to about 0.03 electron. In our tests an imbalance of under 0.2 electron followed the gradient poorly.", "At Nb, Co1 and Co2, a coarser mesh of k-points may change the gradient by up to a quarter, or by 0.04 × 10²¹ V/m² where it is small."]}, "run_times": {"this_property": ["r²SCAN single point with electric field gradients, 2 runs (12 atoms, spin-polarised): 65 s (576 k-points) and 1.9 min (1,344 k-points) on 16 vCPUs (AMD EPYC).", "r²SCAN single point (12 atoms, 576 k-points, spin-polarised): 87 s on 16 vCPUs (AMD EPYC).", "Together these used 70 vCPU-minutes."]}}